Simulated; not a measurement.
{"formula": "MnRu4Al5", "space_group": "P4/mmm", "property": "relaxed structure and formation energy", "method": {"name": "r²SCAN", "program": "dft", "known_error": "On magnetic metals in our tests, it missed measured formation enthalpies by 0.08 eV per atom and volumes by 2% on average. Its competing phases and elements may have used any of our builds. Put on one zero, their energies agreed within 0.13 meV per atom in nine of ten, but about one magnetic run in fifty ended in another state."}, "notes": ["A learned potential took the relaxation's first steps, and DFT finished it. No distortion of lower symmetry was looked for, except any that an order of spins or orbitals brings, so the crystal may be unstable against one.", "The hull is built from a list of measured and predicted phases of these elements, in the same method. Most of those were relaxed by a learned potential and then loosely by DFT, which in a few left the potential's cell as it was.", "In our tests the cohesive energies of 22 transition metals missed by 0.4 eV per atom on average, and a compound carries its elements' errors in proportion.", "The states at the Fermi level are averaged over about 0.1 eV.", "A label such as Ru1 counts that element's sites, in the structure's order.", "The formation energy is relative to antiferromagnetic δ-Mn (lower in r²SCAN than its usual form), hcp Ru and fcc Al.", "Our list of phases has no other structure of this formula, so none was compared.", "r²SCAN can give a metal moments that are too large, or that the real one lacks, and can choose the wrong order."], "values": {"formation_energy_eV_per_atom": -0.663, "energy_above_hull_meV_per_atom": 52, "cohesive_energy_eV_per_atom": 5.3, "band_gap_eV": 0.0, "states_at_fermi_level_per_eV_per_atom": 0.61, "unenhanced_sommerfeld_coefficient_mJ_per_K2_per_mol_of_atoms": 1.44, "density_g_per_cm3": 7.32, "volume_Å3_per_atom": 13.47, "magnetic_order": "antiferromagnetic", "kind_of_order_is_decided_in_this_method": true, "net_moment_μB_per_formula_unit": 0.0, "dimensions_of_bonding": 3, "is_polar": false, "nearest_neighbours_Å": {"Ru–Al": 2.5, "Mn–Al": 2.67}, "neighbours": {"Mn": "8 Al at 2.67 Å, 2 Ru at 2.89 Å and 4 Mn at 3.02 Å", "Ru1": "8 Al (4 at 2.50 and 4 at 2.63 Å), 1 Mn at 2.89 Å and 5 Ru (1 at 2.99 and 4 at 3.02 Å)", "Ru2": "8 Al (4 at 2.59 and 4 at 2.60 Å) and 6 Ru (1 at 2.96, 1 at 2.99 and 4 at 3.02 Å)", "Al1": "8 Ru at 2.60 Å and 6 Al (2 at 2.94 and 4 at 3.02 Å)", "Al2": "4 Ru at 2.50 Å, 4 Mn at 2.67 Å and 1 Al at 2.82 Å", "Al3": "8 Ru (4 at 2.59 and 4 at 2.63 Å) and 6 Al (1 at 2.82, 1 at 2.94 and 4 at 3.02 Å)"}, "lowest_mixture_of_other_formulas": [{"formula": "MnRu5Al6", "space_group": "Immm", "share_of_atoms": 0.923, "formation_energy_eV_per_atom": -0.73, "structure_is_by_analogy": true}, {"formula": "RuAl2", "space_group": "Fddd", "share_of_atoms": 0.046, "formation_energy_eV_per_atom": -0.769, "structure_is_from": "the Materials Project"}, {"formula": "Mn3Al", "space_group": "I4/mmm", "share_of_atoms": 0.031, "formation_energy_eV_per_atom": -0.186, "structure_is_from": "our own calculations"}], "energy_above_that_mixture_meV_per_atom": 52}, "structure": {"cell": {"a": 3.025, "c": 14.723}, "sites": [["Mn", "1a", 0, 0, 0], ["Ru", "2g", 0, 0, 0.1964], ["Ru", "2g", 0, 0, 0.3994], ["Al", "1d", 0.5, 0.5, 0.5], ["Al", "2h", 0.5, 0.5, 0.1091], ["Al", "2h", 0.5, 0.5, 0.3006]], "relaxed_in": "r²SCAN", "before_relaxation": {"source": "a calculated one from the Alexandria database", "space_group": "P4/mmm", "cell": {"a": 3.021, "c": 14.883}, "sites": [["Mn", "1a", 0, 0, 0], ["Ru", "2g", 0, 0, 0.1953], ["Ru", "2g", 0, 0, 0.3995], ["Al", "1d", 0.5, 0.5, 0.5], ["Al", "2h", 0.5, 0.5, 0.1041], ["Al", "2h", 0.5, 0.5, 0.2985]]}}, "run_times": {"relaxation_and_ground_state": ["The learned potential PET-OMat, first guess at the structure, which DFT may not use (10 atoms): 10 s on 4 vCPUs (AMD EPYC).", "r²SCAN single point, 6 runs (10 atoms, spin-polarised): from 8 s (64 k-points) to 22 s (676 k-points) on 4 vCPUs (AMD EPYC), summing to 83 s.", "r²SCAN single point, 9 runs (spin-polarised): from 8 s (20 atoms, 200 k-points, light settings) to 46 s (40 atoms, 128 k-points, light settings) on 16 vCPUs (AMD EPYC), summing to 3.1 min.", "r²SCAN relaxation, 3 runs (spin-polarised, 5 steps): from 13 s (10 atoms, 288 k-points) to 31 s (40 atoms, 81 k-points) on 16 vCPUs (AMD EPYC), summing to 57 s.", "r²SCAN single point with band energies (20 atoms, 512 k-points, bands at 102 k-points, spin-polarised): 32 s on 16 vCPUs (AMD EPYC).", "Together these used 79 vCPU-minutes."]}}